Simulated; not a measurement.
{"material": "amorphous SiO₂/largely crystalline HfO₂ with an oxide layer of 75% Ta and 25% Dy", "family": "dipole layers between amorphous silica and largely crystalline hafnia", "design": {"dopant": "Dy", "codopant": "Ta", "share": 75}, "added_cations_1e14_per_cm2": {"Dy": 1.81, "Ta": 5.44}, "method": "Learned potentials made this structure. NEP89 quenched the two films, and PET-MAD relaxed them, and then, with every mass set to 25 u, melted the middle of the stack at 5000 K, held it at 3200 K for 4.5 ps, cooled it to 1400 K in 9 ps and then to 100 K, and relaxed it. r²SCAN in our DFT code at 500 eV (PAW, Γ point, dipole correction) then relaxed it for up to 12 steps, towards 0.12 eV/Å. Atoms tagged 0 stayed where the potentials put them, and those tagged 2 moved as one body. The undoped stacks' and crystalline oxides' values were calculated beforehand in our DFT code, with the same PAW files. A threshold shift is the vacuum step of a blank, which is the same stack with a layer of HfO₂, less this stack's. The learned potential is poor for open 4f shells, so it melted Y in place of Dy, and only the DFT relaxation tells the two apart. There Dy is trivalent, with its 4f electrons held in the core, so their levels are left out of the gap.", "check_against_measurements": "This method missed its check: for six elements, differences between mean shifts were 0.32 V off, where 0.25 was allowed and predicting no change gives 0.44. That supports a large change's direction, and not its size. The other quantities are unchecked. Measured with Dy alone, in other stacks: about −0.25 V from a 1 nm cap, of which an unknown share reached the interface (Van Elshocht et al., Journal of Vacuum Science and Technology B 27, 209, 2009).", "limits": "There is no silicon channel, gate metal or fixed charge, and the layer was put at the interface by hand. The potentials have no explicit long-range electrostatics. PET-MAD's energies favour large dipoles more than r²SCAN's do, so it probably exaggerates differences between layers. The slab's free faces can set its gap. The melt's height is fixed by an assumed volume for each oxide, which the added thickness mostly repeats.", "note": "This is one small glass. Its step scatters from glass to glass by 0.6 to 1.2 V, depending on the layer, so only the mean of many is a prediction. A state's shares are as our DFT code divides it among the atoms, and another division would give other shares.", "caution": "Some of these results are doubtful; see the notes after them.", "zero_of_the_shifts": "The blank only adds HfO₂ to HfO₂, which should shift nothing, yet its vacuum step lies 0.26 ± 0.05 V from that of the stack with no layer, for an unknown cause. So the zero of these shifts is unsure by about that much, and those from the blank were mostly more negative than the measured ones. This layer's mean shift is negative from the blank and positive from the stack with no layer, so the calculation doesn't show which way it moves a threshold.", "threshold_shift_of_all_cells_V": {"mean": -0.129, "standard_error": 0.079, "cells": 127, "mean_from_the_stack_with_no_layer": 0.136}, "r2SCAN": {"vacuum_step_hafnia_less_silica_eV": -1.071, "slab_gap_eV": 3.705, "highest_filled_state_shares": {"O": 0.95, "Si": 0.01, "Hf": 0.02, "Dy": 0.0, "Ta": 0.02}, "lowest_empty_state_shares": {"O": 0.34, "Si": 0.0, "Hf": 0.07, "Dy": 0.0, "Ta": 0.58}, "threshold_shift_V": -0.932, "largest_force_left_eV_per_angstrom": 0.118, "dopants": {"Dy": {"effective_coordination_number": 6.79, "oxygen_bond_angstrom": 2.35, "share_of_its_oxygens_on_Si": 0.09, "share_of_its_oxygens_on_Hf": 0.64}, "Ta": {"effective_coordination_number": 4.99, "oxygen_bond_angstrom": 1.94, "share_of_its_oxygens_on_Si": 0.27, "share_of_its_oxygens_on_Hf": 0.7}}, "Si_O_Si_bridges": 40, "oxygens_on_one_Si": 17, "O_O_bonds": 0}, "structure_from_the_learned_potentials": {"cell_angstrom": [10.5, 10.5, 30.0], "elements": "O O Si O Si Si Si O O O O Si O O O O O O O Si O Si O Si O Si Si O O Si O Si O O O O O Si O O Si O Si Si O O Si O O O O Si Si O O O Si O Si O O O O O O O O Si O Si Si O Hf O O Hf O Hf O O Hf O Hf O O O O O Hf Hf O O Hf O O O O Hf O O Hf O O O O O O O Hf Hf O O O O Hf O Hf O Hf Hf O O Hf Hf Hf O O Hf O O Hf O Hf O O O O Hf O Hf O O O O O O O O O O Dy O O Ta O Ta O O O Ta Ta Ta O O Dy O O O Ta O", "tags": "01110001101101101001010101101101101111000100010111111011000110001001110122111111122221211221121121211211112212212122222112221121222221112211212111111111111111111111111111", "positions_angstrom": [[1.367, 3.552, 9.253], [10.116, 4.359, 13.766], [7.668, 5.676, 10.661], [4.457, 5.678, 11.275], [2.68, 0.043, 7.458], [1.785, 3.06, 7.757], [7.221, 2.867, 6.142], [1.584, 0.943, 14.034], [8.915, 8.925, 11.055], [1.906, 1.447, 7.69], [6.38, 9.419, 11.707], [5.622, 7.994, 11.58], [5.672, 4.278, 8.845], [1.833, 8.761, 13.883], [5.213, 7.386, 13.042], [3.459, 10.0, 8.804], [1.955, 2.038, 11.552], [0.466, 3.497, 6.832], [2.461, 7.602, 8.784], [0.789, 10.038, 13.875], [6.526, 1.433, 5.741], [5.162, 5.38, 19.875], [8.234, 2.994, 7.494], [7.646, 9.907, 10.78], [9.153, 5.465, 6.764], [4.307, 6.029, 12.862], [8.258, 1.939, 12.39], [6.089, 9.77, 6.975], [6.985, 2.629, 13.178], [2.537, 1.809, 13.046], [8.081, 5.749, 9.082], [0.036, 8.981, 11.118], [10.286, 9.861, 15.184], [5.876, 3.805, 6.355], [1.456, 0.356, 18.27], [7.892, 5.094, 14.85], [6.778, 7.034, 10.927], [2.045, 3.446, 10.727], [10.291, 7.312, 8.077], [7.688, 7.738, 7.552], [4.943, 3.433, 7.665], [5.178, 4.18, 16.386], [8.811, 6.591, 7.885], [9.366, 3.856, 6.612], [3.839, 0.305, 6.31], [4.132, 8.327, 10.911], [5.399, 0.698, 6.707], [3.709, 3.535, 10.493], [9.013, 5.519, 11.561], [4.861, 4.877, 13.889], [2.763, 6.404, 13.158], [1.433, 7.336, 13.169], [10.026, 4.352, 12.167], [5.242, 8.067, 8.765], [6.628, 4.446, 11.04], [0.324, 6.744, 14.148], [3.756, 8.474, 9.336], [8.5, 3.417, 5.222], [6.584, 8.789, 8.142], [3.954, 0.933, 12.964], [0.811, 7.641, 11.678], [1.533, 9.385, 7.161], [3.312, 3.668, 7.455], [7.314, 9.8, 9.191], [6.07, 3.868, 19.108], [0.505, 9.265, 9.554], [5.182, 1.82, 7.897], [1.761, 0.199, 19.857], [0.308, 10.068, 12.3], [5.099, 4.433, 10.406], [1.046, 8.33, 8.34], [7.839, 0.949, 11.175], [8.463, 9.755, 23.243], [4.965, 0.69, 24.771], [1.331, 7.753, 17.092], [5.617, 2.561, 17.541], [6.504, 6.273, 19.368], [3.202, 3.21, 20.421], [8.376, 10.091, 17.103], [9.04, 7.262, 16.038], [10.487, 3.006, 20.579], [10.21, 5.623, 22.962], [1.458, 4.504, 23.247], [3.213, 0.367, 22.959], [3.211, 5.614, 22.953], [9.719, 6.982, 18.641], [10.213, 0.372, 22.951], [1.584, 3.404, 18.93], [6.557, 3.789, 14.741], [6.713, 7.09, 24.344], [1.461, 0.689, 24.772], [3.674, 4.968, 19.286], [0.957, 2.132, 17.523], [1.458, 3.131, 24.722], [8.444, 7.025, 20.851], [4.829, 6.79, 20.875], [4.958, 3.132, 24.726], [6.653, 7.962, 20.696], [3.21, 3.088, 22.765], [3.832, 9.736, 15.399], [8.544, 0.338, 19.484], [8.46, 5.943, 24.778], [8.42, 1.809, 20.989], [6.633, 10.268, 15.109], [1.417, 7.072, 20.344], [9.905, 9.402, 18.99], [10.211, 8.346, 22.765], [6.712, 8.344, 22.761], [10.091, 8.544, 17.039], [10.212, 7.093, 24.35], [4.962, 5.941, 24.767], [9.92, 1.781, 19.018], [10.213, 3.096, 22.764], [8.026, 4.348, 20.925], [3.213, 7.088, 24.34], [3.212, 8.34, 22.756], [10.213, 1.839, 24.345], [6.714, 0.371, 22.954], [6.713, 1.837, 24.349], [5.074, 0.328, 19.627], [10.12, 4.698, 19.63], [8.463, 0.689, 24.771], [1.462, 9.754, 23.243], [3.212, 1.837, 24.35], [10.137, 8.093, 20.532], [5.164, 1.74, 21.056], [8.461, 8.384, 24.717], [3.212, 8.004, 20.465], [4.961, 8.382, 24.715], [8.464, 3.131, 24.719], [4.961, 4.5, 23.246], [6.713, 5.619, 22.955], [8.462, 4.506, 23.249], [1.722, 1.609, 20.68], [6.844, 1.531, 19.065], [8.147, 4.807, 17.626], [1.464, 8.383, 24.716], [4.963, 9.754, 23.243], [4.065, 2.053, 18.819], [8.685, 0.961, 15.483], [1.464, 5.942, 24.773], [1.164, 9.616, 20.96], [6.707, 3.092, 22.768], [8.417, 9.575, 21.085], [3.239, 10.026, 19.771], [2.774, 3.258, 13.735], [5.279, 0.312, 17.454], [8.948, 1.079, 13.567], [5.148, 9.391, 21.109], [7.208, 2.336, 16.126], [3.411, 7.774, 16.475], [0.252, 4.927, 16.621], [10.051, 2.068, 16.189], [3.449, 4.017, 15.401], [2.903, 5.666, 15.974], [6.498, 9.469, 16.978], [6.712, 9.334, 19.032], [5.712, 7.909, 16.637], [5.096, 4.283, 21.171], [8.463, 5.557, 19.172], [6.788, 2.839, 20.719], [9.727, 5.607, 15.26], [2.497, 2.89, 16.463], [1.579, 4.185, 21.23], [1.386, 5.694, 18.449], [3.573, 7.626, 18.609], [1.054, 4.472, 11.541], [4.737, 2.046, 15.359], [4.862, 0.404, 14.544], [9.316, 2.96, 11.715]]}, "structure_after_r2SCAN": {"cell_angstrom": [10.5, 10.5, 30.0], "elements": "O O Si O Si Si Si O O O O Si O O O O O O O Si O Si O Si O Si Si O O Si O Si O O O O O Si O O Si O Si Si O O Si O O O O Si Si O O O Si O Si O O O O O O O O Si O Si Si O Hf O O Hf O Hf O O Hf O Hf O O O O O Hf Hf O O Hf O O O O Hf O O Hf O O O O O O O Hf Hf O O O O Hf O Hf O Hf Hf O O Hf Hf Hf O O Hf O O Hf O Hf O O O O Hf O Hf O O O O O O O O O O Dy O O Ta O Ta O O O Ta Ta Ta O O Dy O O O Ta O", "tags": "01110001101101101001010101101101101111000100010111111011000110001001110122111111122221211221121121211211112212212122222112221121222221112211212111111111111111111111111111", "positions_angstrom": [[1.367, 3.552, 9.253], [10.062, 4.356, 13.68], [7.676, 5.84, 10.663], [4.478, 5.954, 10.991], [2.68, 0.043, 7.458], [1.785, 3.06, 7.757], [7.221, 2.867, 6.142], [2.017, 0.942, 13.875], [8.983, 9.03, 11.14], [1.906, 1.447, 7.69], [6.451, 9.635, 11.765], [5.684, 8.19, 11.55], [5.672, 4.278, 8.845], [2.045, 8.745, 13.779], [5.27, 7.48, 12.954], [3.459, 10.0, 8.804], [1.895, 2.166, 11.489], [0.466, 3.497, 6.832], [2.461, 7.602, 8.784], [1.126, 10.12, 13.687], [6.526, 1.433, 5.741], [5.551, 5.626, 19.36], [8.234, 2.994, 7.494], [7.74, 9.983, 10.737], [9.153, 5.465, 6.764], [4.376, 6.158, 12.612], [8.428, 2.029, 12.097], [6.089, 9.77, 6.975], [7.033, 2.431, 12.897], [2.753, 1.954, 12.848], [8.081, 5.749, 9.082], [0.108, 9.019, 11.11], [10.538, 10.042, 14.9], [5.876, 3.805, 6.355], [1.825, 0.757, 17.783], [7.936, 5.342, 14.493], [6.852, 7.264, 10.863], [2.025, 3.583, 10.722], [10.291, 7.312, 8.077], [7.688, 7.738, 7.552], [4.943, 3.433, 7.665], [5.473, 4.366, 15.943], [8.811, 6.591, 7.885], [9.366, 3.856, 6.612], [3.839, 0.305, 6.31], [4.192, 8.536, 10.906], [5.399, 0.698, 6.707], [3.696, 3.713, 10.547], [9.016, 5.748, 11.564], [4.996, 4.928, 13.478], [2.847, 6.412, 12.994], [1.508, 7.329, 13.097], [10.018, 4.53, 12.092], [5.242, 8.067, 8.765], [6.594, 4.648, 11.071], [0.444, 6.679, 14.045], [3.756, 8.474, 9.336], [8.5, 3.417, 5.222], [6.584, 8.789, 8.142], [4.201, 1.295, 12.458], [0.846, 7.664, 11.637], [1.533, 9.385, 7.161], [3.312, 3.668, 7.455], [7.314, 9.8, 9.191], [6.51, 4.104, 18.59], [0.505, 9.265, 9.554], [5.182, 1.82, 7.897], [2.152, 0.493, 19.343], [0.598, 10.142, 12.151], [5.092, 4.57, 10.354], [1.046, 8.33, 8.34], [8.029, 1.04, 10.889], [8.856, 10.025, 22.755], [5.358, 0.961, 24.282], [1.622, 8.031, 16.594], [5.896, 2.735, 17.097], [6.913, 6.494, 18.888], [3.555, 3.484, 19.972], [8.688, 10.39, 16.787], [9.263, 7.457, 15.748], [10.858, 3.287, 20.114], [10.603, 5.893, 22.473], [1.851, 4.774, 22.759], [3.606, 0.637, 22.47], [3.604, 5.884, 22.464], [10.11, 7.27, 18.247], [10.606, 0.642, 22.462], [1.991, 3.701, 18.528], [6.74, 3.92, 14.318], [7.105, 7.36, 23.855], [1.853, 0.959, 24.283], [4.077, 5.196, 18.774], [1.26, 2.555, 17.061], [1.851, 3.401, 24.233], [8.823, 7.258, 20.358], [5.188, 7.055, 20.315], [5.35, 3.403, 24.237], [7.02, 8.21, 20.218], [3.603, 3.359, 22.277], [4.493, 9.954, 14.631], [8.937, 0.601, 18.984], [8.852, 6.213, 24.289], [8.792, 2.049, 20.514], [7.124, 10.498, 14.714], [1.779, 7.315, 19.927], [10.357, 9.703, 18.556], [10.604, 8.616, 22.276], [7.104, 8.614, 22.272], [10.373, 8.772, 16.647], [10.605, 7.363, 23.861], [5.355, 6.211, 24.278], [10.262, 2.107, 18.527], [10.606, 3.366, 22.275], [8.448, 4.595, 20.449], [3.606, 7.358, 23.852], [3.605, 8.61, 22.268], [10.606, 2.109, 23.857], [7.106, 0.642, 22.465], [7.106, 2.107, 23.86], [5.464, 0.56, 19.204], [10.511, 4.97, 19.135], [8.856, 0.959, 24.283], [1.855, 10.024, 22.754], [3.605, 2.108, 23.861], [10.53, 8.373, 20.089], [5.621, 1.956, 20.641], [8.854, 8.655, 24.228], [3.548, 8.282, 19.965], [5.354, 8.652, 24.226], [8.857, 3.401, 24.23], [5.354, 4.77, 22.758], [7.106, 5.889, 22.467], [8.855, 4.776, 22.76], [2.089, 1.867, 20.232], [7.196, 1.748, 18.589], [8.71, 5.253, 17.036], [1.857, 8.653, 24.227], [5.356, 10.024, 22.754], [4.448, 2.288, 18.468], [9.008, 1.203, 15.132], [1.857, 6.212, 24.284], [1.601, 9.874, 20.464], [7.1, 3.362, 22.279], [8.798, 9.821, 20.593], [3.613, 10.275, 19.226], [2.869, 3.415, 13.537], [5.561, 0.527, 17.023], [9.286, 1.268, 13.203], [5.494, 9.616, 20.646], [7.554, 2.62, 15.747], [3.685, 8.119, 15.924], [0.666, 4.904, 16.31], [10.425, 2.311, 15.68], [3.692, 4.272, 15.083], [3.21, 5.923, 15.748], [6.786, 9.713, 16.504], [7.04, 9.542, 18.577], [5.957, 8.157, 16.245], [5.503, 4.542, 20.664], [8.882, 5.837, 18.752], [7.172, 3.078, 20.226], [9.766, 5.633, 15.241], [3.041, 3.018, 16.209], [1.942, 4.472, 20.765], [1.886, 6.006, 17.966], [3.738, 7.819, 18.093], [1.047, 4.662, 11.473], [5.148, 2.194, 14.85], [5.447, 0.713, 13.798], [9.267, 3.233, 11.439]]}, "notes_on_the_results": {"known_limit": "Where our DFT code holds a lanthanide's 4f shell in the core, it uses pslibrary's PAW files with an added f projector. That projector was set by agreement with VASP, so a repeat in VASP isn't wholly independent. "}, "run_times": ["melt and quench of 2 cells with the learned potential PET-MAD, 64 runs (170 atoms): 2,599 to 6,915 s each on 4 vCPUs (AMD EPYC, Intel Xeon).", "r²SCAN relaxation in our DFT code, 128 runs (170 atoms): 125 to 1,267 s each on 16 vCPUs (AMD EPYC, Intel Xeon).", "HSE06 single point in our DFT code, 4 runs (170 atoms): 543 to 1,200 s each on 16 vCPUs (AMD EPYC, Intel Xeon)."]}